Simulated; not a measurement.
{"formula": "K4PbO4", "space_group": "P-1", "property": "electric field gradients and quadrupole couplings", "method": {"name": "r²SCAN", "program": "dft", "known_error": "In our tests on 74 crystals, 83 quadrupole couplings of various elements lay typically 10% from the measured ones, and within 25% four times in five, though small ones can be far off."}, "notes": ["The gradients are for atoms at rest. Vzz is the tensor's principal value of largest size. A coupling is the size of eQVzz/h, for the isotope's tabulated quadrupole moment Q (Stone, IAEA, INDC(NDS)-0833, 2021). A site's number counts its element's sites in the structure's order.", "Spin–orbit coupling is left out, which can move the gradients at and beside Pb. In our tests it moved some heavy elements' by next to nothing, and Bi's in Bi₂Se₃ by over half.", "We haven't compared a gradient at Pb with measurement, so the known error doesn't cover it.", "The remaining notes are on the crystal's structure and ground state.", "The gap in r²SCAN is typically 20 to 30% too narrow, by our tests."], "caution": "Some of these results are doubtful; see the notes after them.", "values": {"sites": {"K1": {"Vzz_1e21_V_per_m2": 3.77, "asymmetry": 0.58, "Vzz_axis": "at 77° to its shortest bond (to O)", "isotope": "39K", "quadrupole_coupling_size_MHz": 5.5, "highest_NQR_line_MHz": 2.9}, "K2": {"Vzz_1e21_V_per_m2": -2.86, "asymmetry": 0.83, "Vzz_axis": "at 67° to its shortest bond (to O)", "isotope": "39K", "quadrupole_coupling_size_MHz": 4.18, "highest_NQR_line_MHz": 2.32}, "K3": {"Vzz_1e21_V_per_m2": -1.98, "asymmetry": 0.74, "Vzz_axis": "towards a neighbouring O", "isotope": "39K", "quadrupole_coupling_size_MHz": 2.88, "highest_NQR_line_MHz": 1.57}, "K4": {"Vzz_1e21_V_per_m2": 2.96, "asymmetry": 0.21, "Vzz_axis": "towards a neighbouring O", "isotope": "39K", "quadrupole_coupling_size_MHz": 4.32, "highest_NQR_line_MHz": 2.18}, "Pb": {"Vzz_1e21_V_per_m2": -7.78, "asymmetry": 0.46}, "O1": {"Vzz_1e21_V_per_m2": 11.4, "asymmetry": 0.09, "isotope": "17O", "quadrupole_coupling_size_MHz": 7.08, "highest_NQR_line_MHz": 2.12}, "O2": {"Vzz_1e21_V_per_m2": 12.7, "asymmetry": 0.06, "isotope": "17O", "quadrupole_coupling_size_MHz": 7.87, "highest_NQR_line_MHz": 2.36}, "O3": {"Vzz_1e21_V_per_m2": 12.2, "asymmetry": 0.03, "isotope": "17O", "quadrupole_coupling_size_MHz": 7.52, "highest_NQR_line_MHz": 2.26}, "O4": {"Vzz_1e21_V_per_m2": 12.3, "asymmetry": 0.04, "isotope": "17O", "quadrupole_coupling_size_MHz": 7.64, "highest_NQR_line_MHz": 2.29}}}, "structure": {"cell": {"a": 6.586, "b": 6.578, "c": 9.886, "alpha": 71.59, "beta": 79.6, "gamma": 67.54}, "sites": [["K", "2i", 0.2282, 0.4565, 0.1109], ["K", "2i", 0.2446, 0.2593, 0.5224], ["K", "2i", 0.2537, 0.9126, 0.3249], ["K", "2i", 0.2728, 0.0136, 0.9379], ["Pb", "2i", 0.2824, 0.6529, 0.7449], ["O", "2i", 0.0256, 0.7978, 0.8825], ["O", "2i", 0.1321, 0.6587, 0.5762], ["O", "2i", 0.4766, 0.8581, 0.6941], ["O", "2i", 0.4779, 0.3312, 0.8609]], "relaxed_in": "r²SCAN", "starting_structure": "a measured one from the Crystallography Open Database"}, "ground_state": {"method": "r²SCAN", "program": "dft", "energy_above_hull_meV_per_atom": 0, "magnetic_order": "none"}, "notes_on_the_results": {"notes": ["Where the asymmetry is near 1, Vzz's sign and axis say little."]}, "run_times": {"this_property": ["r²SCAN single point with electric field gradients (18 atoms, 120 k-points): 13 s on 16 vCPUs (AMD EPYC)."]}}